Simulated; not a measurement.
{"material": "amorphous Zn₅₆In₄₄ oxide", "family": "amorphous oxide semiconductors", "design": {"base": "In", "second": "Zn", "second_percent": 56, "third": null, "third_percent": 0, "fourth": null, "fourth_percent": 0}, "nominal_atomic_percent": {"In": 19.82, "O": 54.95, "Zn": 25.23}, "method": "One cell of this glass, which learned potentials quenched from the melt and DFT then relaxed. One cell's values scatter about the glass's. Springs kept the hot anions from pairing. So fast a quench leaves more disorder than a real glass has, and the composition may really crystallise or unmix. VASP then calculated the cells in r²SCAN+rVV10 at one k-point, without spin. A cell counts as relaxed if no force is over 0.15 eV/Å. A learned potential proposes how the ions follow a strain or a field, and directions in which it slides are pinned. That can leave one cell's modulus a fifth too high. The moduli are Voigt's averages, an upper bound. Neighbours are counted within 1.32 times the cation's usual distance to its three nearest anions, and their means are over the cations. The mean bond length averages each kind of bond's median. The formation energy is from the elements' crystals and molecules, whose runs had their own cutoff and k-meshes, with no correction. The electrons' responses are plain r²SCAN's. ε∞ is from our DFT code, by perturbation theory on a 3×3×3 mesh, with the cells as VASP had relaxed them. The ions' part of κ is VASP's, with Born charges from a finite field at one k-point. The spectrum is VASP's, of independent electrons on a 3×3×3 mesh, with the empty bands raised by HSE06's shift. Tauc's line is fitted where α is 30,000 to 200,000 per cm, and no gap is given where it ends well below the cells' lowest transitions. The index is at 633 nm, from our DFT code's ε∞, with that spectrum's dispersion.", "check_against_measurements": {"summary": "Against measurements on dense films and bulk glasses of oxides and oxynitrides, this method's mean error, and its root-mean-square error in a change, were: density 1% low and 5% (45 cases); Young's modulus 18% low and 21% (29 cases); index 1% high and 3% (34 cases); dielectric constant κ 3% low and 37% (76 cases); Tauc gap 13% low and 23% (31 cases, and 1 with no value). Over amorphous materials of all sorts, they were 1% high and 2% for 50 bond lengths, and 1% high and 13% for 53 coordination numbers. No formation energy or thermal conductivity was compared. Those cases had ε∞ from VASP's finite field at one k-point, so the index and κ with our DFT code's ε∞ haven't been compared with measurements.", "properties": {"density": {"bar": "met", "least_change_taken_as_resolved": "12%"}, "Young's modulus": {"bar": "missed, with an error in a change of 21% (23% among films), against a bar of 11% and 64% for predicting no change", "least_change_taken_as_resolved": "26%"}, "refractive index": {"bar": "missed, with an error in a change of 4.1% among films, against a bar of 3.5% and 19% for predicting no change", "least_change_taken_as_resolved": "7%"}, "dielectric constant κ": {"bar": "missed, with an error in a change of 37% (45% among films), against a bar of 15% and 90% for predicting no change", "least_change_taken_as_resolved": "57%"}, "mean bond length": {"bar": "missed, with an error in a change of 2.7% among films, against a bar of 2% and 22% for predicting no change", "least_change_taken_as_resolved": "4%"}, "mean coordination number": {"bar": "missed, with an error in a change of 13% (15% among films), against a bar of 10% and 69% for predicting no change", "least_change_taken_as_resolved": "17%"}}}, "atoms_in_the_cell": {"In": 20, "O": 56, "Zn": 26}, "density_g_per_cm3": 6.434, "youngs_modulus_gpa": 104.987, "mean_coordination": 4.783, "mean_bond_length_angstrom": 2.071, "formation_energy_ev_per_atom": -1.664, "static_dielectric_constant": 15.713, "refractive_index": 2.262, "bulk_modulus_gpa": 116.879, "shear_modulus_gpa": 38.876, "electronic_dielectric_constant": 4.652, "hse06_gap_between_levels_at_gamma_ev": 2.033, "failures": [], "structure_from_the_learned_potential": {"cubic_cell_side_angstrom": 10.84, "positions_angstrom": {"In": [[6.045, 3.607, 3.053], [9.225, 5.554, 5.014], [10.608, 9.046, 5.056], [5.253, 0.988, 5.949], [7.802, 9.993, 7.19], [10.691, 2.236, 4.888], [5.636, 8.784, 1.636], [3.672, 0.833, 3.044], [5.472, 1.13, 0.441], [0.59, 5.944, 2.846], [0.225, 5.477, 10.385], [3.311, 3.592, 5.115], [7.754, 0.509, 3.503], [5.435, 9.468, 9.228], [0.366, 10.79, 7.912], [3.003, 7.071, 9.949], [3.666, 3.935, 0.143], [7.49, 3.572, 10.643], [10.635, 0.466, 1.959], [2.551, 10.588, 0.084]], "O": [[7.203, 8.431, 8.569], [8.709, 8.773, 5.861], [0.533, 8.785, 7.234], [4.134, 0.355, 9.729], [10.496, 3.781, 9.247], [4.758, 4.921, 4.229], [5.041, 5.006, 1.436], [4.289, 2.639, 7.015], [0.176, 6.801, 4.834], [4.348, 10.458, 1.488], [7.58, 7.669, 1.071], [3.464, 2.325, 1.51], [7.426, 5.561, 9.961], [9.138, 0.254, 8.385], [9.786, 2.887, 6.637], [9.682, 9.95, 0.656], [4.103, 10.496, 4.77], [9.605, 9.982, 3.381], [2.497, 3.006, 9.407], [3.888, 7.879, 2.793], [10.429, 4.188, 3.938], [3.221, 7.338, 6.07], [10.069, 5.277, 1.362], [0.099, 0.35, 5.804], [2.467, 0.067, 7.284], [2.3, 4.811, 3.303], [8.729, 1.977, 10.521], [9.436, 1.754, 3.215], [5.794, 7.634, 5.401], [4.751, 2.258, 4.257], [9.979, 7.27, 9.861], [5.53, 2.956, 10.199], [6.892, 9.486, 3.142], [5.966, 5.491, 7.252], [4.201, 5.289, 9.327], [1.792, 10.707, 2.065], [1.87, 8.719, 10.427], [1.952, 2.026, 4.279], [1.368, 6.128, 8.617], [4.918, 7.805, 10.783], [1.843, 4.44, 6.441], [0.402, 2.492, 1.344], [7.449, 3.334, 8.062], [9.458, 5.805, 7.135], [7.455, 4.27, 4.857], [2.15, 5.535, 0.478], [6.479, 1.666, 2.235], [3.942, 8.259, 8.382], [6.671, 10.315, 10.778], [5.879, 10.643, 7.505], [7.722, 4.14, 1.835], [0.938, 0.599, 9.82], [1.769, 9.227, 4.547], [8.416, 6.85, 3.6], [0.482, 7.844, 2.047], [7.359, 1.051, 5.503]], "Zn": [[1.734, 6.296, 5.769], [2.614, 4.593, 8.262], [0.01, 4.345, 7.398], [0.091, 8.501, 0.23], [10.57, 7.25, 7.987], [2.529, 8.858, 7.181], [7.76, 5.373, 8.008], [9.106, 2.304, 8.567], [6.127, 5.685, 5.316], [3.289, 1.491, 8.374], [8.818, 8.728, 2.156], [1.864, 3.103, 2.437], [2.103, 0.134, 5.342], [7.39, 8.224, 4.567], [4.112, 8.474, 4.687], [7.819, 2.863, 6.16], [4.939, 7.122, 7.184], [5.7, 6.047, 10.695], [8.473, 0.047, 10.311], [9.599, 3.455, 2.18], [3.872, 5.933, 2.741], [8.058, 7.581, 10.018], [2.056, 8.78, 2.679], [8.229, 6.01, 1.847], [0.727, 2.456, 10.24], [5.447, 3.779, 8.211]]}}, "structure_relaxed_by_dft": {"cubic_cell_side_angstrom": 10.808, "positions_angstrom": {"In": [[6.034, 3.597, 3.036], [9.199, 5.548, 4.984], [10.591, 9.013, 5.032], [5.24, 0.989, 5.943], [7.771, 9.945, 7.153], [10.668, 2.228, 4.867], [5.629, 8.768, 1.626], [3.653, 0.832, 3.046], [5.455, 1.132, 0.438], [0.598, 5.93, 2.811], [0.211, 5.47, 10.346], [3.319, 3.588, 5.104], [7.733, 0.509, 3.491], [5.398, 9.441, 9.198], [0.363, 10.76, 7.885], [2.989, 7.055, 9.934], [3.652, 3.931, 0.142], [7.493, 3.55, 10.593], [10.586, 0.474, 1.94], [2.537, 10.587, 0.096]], "O": [[7.152, 8.389, 8.523], [8.703, 8.71, 5.856], [0.533, 8.761, 7.205], [4.115, 0.37, 9.703], [10.431, 3.779, 9.228], [4.761, 4.908, 4.22], [5.03, 4.988, 1.434], [4.268, 2.648, 6.989], [0.168, 6.789, 4.798], [4.33, 10.433, 1.494], [7.54, 7.656, 1.066], [3.453, 2.326, 1.503], [7.427, 5.541, 9.93], [9.107, 0.22, 8.361], [9.765, 2.855, 6.625], [9.636, 9.907, 0.667], [4.104, 10.465, 4.768], [9.584, 9.961, 3.384], [2.471, 3.011, 9.384], [3.888, 7.868, 2.777], [10.412, 4.176, 3.926], [3.221, 7.272, 6.043], [10.026, 5.276, 1.348], [0.094, 0.346, 5.782], [2.453, 0.069, 7.269], [2.3, 4.812, 3.326], [8.722, 1.944, 10.506], [9.4, 1.759, 3.21], [5.785, 7.623, 5.411], [4.757, 2.248, 4.245], [9.942, 7.261, 9.815], [5.517, 2.956, 10.168], [6.864, 9.465, 3.141], [5.95, 5.456, 7.235], [4.181, 5.289, 9.305], [1.777, 10.696, 2.074], [1.881, 8.706, 10.428], [1.965, 2.017, 4.272], [1.368, 6.118, 8.6], [4.895, 7.786, 10.749], [1.835, 4.403, 6.42], [0.399, 2.494, 1.348], [7.433, 3.3, 8.05], [9.433, 5.781, 7.097], [7.447, 4.257, 4.83], [2.125, 5.518, 0.508], [6.472, 1.663, 2.216], [3.912, 8.236, 8.354], [6.636, 10.269, 10.751], [5.869, 10.641, 7.509], [7.696, 4.121, 1.815], [0.909, 0.591, 9.802], [1.79, 9.186, 4.541], [8.396, 6.842, 3.563], [0.451, 7.841, 2.048], [7.348, 1.027, 5.501]], "Zn": [[1.725, 6.251, 5.71], [2.62, 4.593, 8.217], [0.016, 4.319, 7.379], [0.086, 8.489, 0.211], [10.529, 7.227, 7.937], [2.517, 8.811, 7.138], [7.749, 5.354, 7.98], [9.084, 2.261, 8.531], [6.123, 5.68, 5.303], [3.264, 1.503, 8.35], [8.823, 8.661, 2.179], [1.855, 3.112, 2.438], [2.102, 0.142, 5.326], [7.367, 8.21, 4.554], [4.093, 8.452, 4.681], [7.8, 2.85, 6.138], [4.918, 7.079, 7.182], [5.701, 6.035, 10.665], [8.434, 0.02, 10.276], [9.561, 3.451, 2.173], [3.875, 5.93, 2.744], [8.028, 7.573, 9.982], [2.055, 8.761, 2.658], [8.178, 5.988, 1.815], [0.7, 2.455, 10.212], [5.44, 3.752, 8.195]]}}, "run_times": ["r²SCAN response to a field in our DFT code, 4 runs (100 to 102 atoms): 28 to 34 s each on one H100."]}